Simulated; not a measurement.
{"formula": "KTbS2", "space_group": "R-3m", "property": "point defect", "of": {"defect": "Tm on Tb's site"}, "method": {"name": "HSE06 supercell at one k-point, with the atoms held where r²SCAN+rVV10 left them after a search in PBEsol, and corrected for its size, with the 4f electrons of Tm held in the core, as many as Tm³⁺ has", "program": "VASP 6.6.1, with our DFT code for the band gap and the permittivities, and pydefect 0.10.1 for the correction", "known_error": "This sort of defect wasn't checked systematically, but donors' levels deeper than 0.1 eV were 0.3 eV from measured ones on average, and anion vacancies' 0.5 eV; any level at which the 4f shell of Tm gains or loses an electron is missing, and so is any charge that needs one; it binds localised holes less deeply than our study in r²SCAN, by up to 2 eV in the widest gaps."}, "notes": ["Charges from +2 to −2 were calculated, in a supercell of 48 atoms whose images lie 11.1 Å apart. There, at one mean-value k-point, away from Γ, VASP relaxed 15 defect structures with PBEsol, and then, with r²SCAN+rVV10, the best at each charge that the defect held. A relaxation stops, often at its first step in the second functional, once it is predicted to gain under 4 meV more in the first or 8 meV in the second, and that gain is counted. One that runs out of steps may have up to 50 meV left. The size correction (after Kumagai and Oba) uses a static permittivity of 7.0 to 13.4 by axis.", "The 4f electrons of Tm are held in the core, so any band edge, level or trapping that they would bring is left out.", "An electron that might trap itself beside it wasn't sought. Only the nearest neighbours are listed, so longer bonds may be left out.", "The remaining notes are on the crystal's structure and ground state.", "Tb is calculated as trivalent, with its 4f electrons held in the core, so their moment and levels are left out. Its PAW file is pslibrary's, regenerated with an added f projector that was set by agreement with VASP.", "The gap in r²SCAN+rVV10 is usually too narrow, but the 4f levels that are left out, above all Pr's and Tb's, can really lie inside a wide gap, and make the real one narrower still."], "caution": "Some of these results are doubtful; see the notes after them.", "structure": {"cell": {"a": 4.037, "c": 21.801}, "sites": [["K", "3a", 0, 0, 0], ["Tb", "3b", 0, 0, 0.5], ["S", "6c", 0, 0, 0.2351]], "relaxed_in": "r²SCAN+rVV10", "starting_structure": "a measured one from the Crystallography Open Database"}, "values": {"host_band_gap_eV": 3.2, "stable_charges": [0], "transition_levels": []}, "ground_state": {"method": "r²SCAN+rVV10", "program": "our DFT code", "energy_above_hull_meV_per_atom": 0, "magnetic_order_without_4f_moments": "none"}, "notes_on_the_results": {"notes": ["VASP then ran HSE06 on two of the defect's structures and on the perfect cell, with the atoms held. Those are the states that were stable in r²SCAN or might become so, and the hybrid hasn't tested any other charge. The valence-band top is the perfect cell's highest level, moved by r²SCAN's step from its k-point to the true top, and the gap of 3.2 eV is HSE06's by our DFT code. The 4f electrons of Tb are held in the core, so any band edge, level or trapping that they would bring is left out.", "The defect is neutral at every Fermi level, with no level found in the gap. No positive state was found to be stable in the gap (though the crossing (+1/0) lies only 0.28 eV inside the valence band). No negative state was found to be stable in the gap.", "Counting from the valence-band top, the study from r²SCAN+rVV10's energies, in the same gap, has (+1/0) at 0.01 eV. That study's energy at a charge of +1 isn't plain r²SCAN's, whose self-interaction tends to spread a carrier. The trapped hole's energy is taken from its orbital, as calculated in the same structure without that carrier.", "At a charge of 0, it has 6 S at 2.73 Å, where Tb had 6 S at 2.77 Å.", "HSE06 often makes so wide a gap too narrow, by a few tenths of an eV or, in the widest, by over 2 eV, so levels may lie further from one edge or both than is given, and one just inside the true gap may be missed."]}, "run_times": {"this_property": ["Our DFT code, r²SCAN single point, 2 runs (4 atoms): 6 s (108 k-points) and 8 s (400 k-points) on 4 vCPUs (AMD EPYC).", "Our DFT code, r²SCAN single point with band energies, 3 runs (4 atoms): from 5 s (108 k-points, bands at 8 k-points) to 7 s (196 k-points, bands at 4 k-points) on 4 vCPUs (AMD EPYC), summing to 19 s.", "Our DFT code, HSE06 single point (4 atoms, 108 k-points): 12 s on 16 vCPUs (AMD EPYC).", "Our DFT code, r²SCAN DFPT Γ-point phonons, permittivity and Born charges with their ground state (4 atoms, 108 k-points, 256-point k-mesh for the field's response in a reduced basis, 400-point k-mesh for the sum of the electric susceptibility): 2.7 min on 4 vCPUs (AMD EPYC).", "pydefect, finite-size charge corrections, 17 runs: 2 to 5 s each on 4 vCPUs, summing to 49 s.", "Its runs, timed or not, include those on the perfect crystal, and the semilocal search for the defect's structures."]}}